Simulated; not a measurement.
{"formula": "SrIrPdGaSn", "space_group": "P4/nmm", "property": "electric field gradients and quadrupole couplings", "method": {"name": "r²SCAN", "program": "our DFT code", "known_error": "These runs use's own PAW data, which differ from the ground state's."}, "notes": ["The gradients are for atoms at rest. Vzz is the tensor's principal value of largest size. A coupling is the size of eQVzz/h, for the isotope's tabulated quadrupole moment Q (Stone, IAEA, INDC(NDS)-0833, 2021).", "Spin–orbit coupling is left out, which can move the gradients at and beside Ir and Sn. In our tests it moved some heavy elements' by next to nothing, and Bi's in Bi₂Se₃ by over half."], "caution": "Some of these results are doubtful; see the notes after them.", "values": {"sites": {"Sr": {"Vzz_1e21_V_per_m2": 0.05, "asymmetry": 0.0, "isotope": "87Sr", "quadrupole_coupling_size_MHz": 0.347, "highest_NQR_line_MHz": 0.058}, "Ir": {"Vzz_1e21_V_per_m2": 22.0, "asymmetry": 0.0, "Vzz_axis": "along c", "isotope": "191Ir", "quadrupole_coupling_size_MHz": 433, "highest_NQR_line_MHz": 217}, "Pd": {"Vzz_1e21_V_per_m2": -2.97, "asymmetry": 0.0, "isotope": "105Pd", "quadrupole_coupling_size_MHz": 47.5, "highest_NQR_line_MHz": 14.2}, "Ga": {"Vzz_1e21_V_per_m2": 0.29, "asymmetry": 0.0, "isotope": "69Ga", "quadrupole_coupling_size_MHz": 1.18, "highest_NQR_line_MHz": 0.589}, "Sn": {"Vzz_1e21_V_per_m2": -11.8, "asymmetry": 0.0}}}, "structure": {"origin_choice": 2, "cell": {"a": 4.441, "c": 10.622}, "sites": [["Sr", "2c", 0.25, 0.25, 0.226], ["Ir", "2a", 0.75, 0.25, 0], ["Pd", "2c", 0.25, 0.25, 0.6472], ["Ga", "2c", 0.25, 0.25, 0.8909], ["Sn", "2b", 0.75, 0.25, 0.5]], "relaxed_in": "r²SCAN", "starting_structure": "a calculated one from the Open Quantum Materials Database"}, "ground_state": {"method": "r²SCAN", "program": "our DFT code", "energy_above_hull_meV_per_atom": 56, "magnetic_order": "none"}, "notes_on_the_results": {"notes": ["By Löwdin's projections in our DFT code, Ir's d orbitals hold 8.16 electrons, and dxy + dx²−y² − (dxz + dyz)/2 − dz² is −0.25, with z along the axis of Vzz. These counts move charge from anions to cations, so they compare only between sites with like neighbours, and to about 0.03 electron. A positive imbalance makes Vzz more positive, but uneven p orbitals, which aren't counted, often outweigh it.", "The gradient at Pd is what is left of large parts that cancel. In our repeats of gradients over 0.3 × 10²¹ V/m² that passed our other checks, our DFT code's and VASP's sizes differed by over a quarter at 3 of 36 sites of Pd.", "The gradient at Ir is less sure than the known error says.", "At Sr, Pd, Ga and Sn, a coarser mesh of k-points may change the gradient by up to a quarter, or by 0.04 × 10²¹ V/m² where it is small."]}, "run_times": {"this_property": ["Our DFT code, r²SCAN single point with electric field gradients (10 atoms, 1,960 k-points): 2.4 min on 4 vCPUs (Intel Xeon).", "Our DFT code, r²SCAN single point with electric field gradients on a coarser k-mesh as a check (10 atoms, 864 k-points): 1.8 min on 4 vCPUs (Intel Xeon).", "Our DFT code, r²SCAN single point (10 atoms, 432 k-points): 45 s on 4 vCPUs (Intel Xeon).", "Together these used 20 vCPU-minutes."]}}